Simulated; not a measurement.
{"formula": "CdS", "space_group": "F-43m", "property": "a dopant's or impurity's charge states, levels and formation energy", "of": {"defect": "Br on S's site"}, "series": ["Guests on S's site in CdS (F-43m)", "Br on S's site in different crystals"], "results": {"r²SCAN": {"method": {"name": "r²SCAN supercell at one k-point, searched from several starting structures in PBEsol, corrected for its size, and set against HSE06's band edges, with the energies of the states that are stable or nearly so from a larger supercell of 128 atoms", "program": "VASP 6.6.1 for the supercells and the alignment of the band edges, and our DFT code for the host's permittivities, gap in HSE06 and competing phases, with our own scripts for the search, the relaxations and the size correction", "known_error": "As it's run here, 16 levels of single donors were 0.12 eV from measured ones on average, or 39% of their mean depth. It gave no value for 4 more, which may be the harder ones. The tests of the method as it's run here weren't blind: the calculation, and our rules for which values count, were refined after results on those cases had been seen, though nothing was fitted to them. With earlier builds and no larger supercell, a blind test missed our pass mark on 20 donors, whose depths were 0.15 eV from measured ones on average (75% of the mean depth). Formation energies were checked only for 8 interstitial 3d metals in Si, and were 0.43 eV (16%) from measured ones on average, and mostly too low.", "formation_energies": "They are VASP's, all shifted by under 0.01 eV, which is our DFT code's difference from it on single points at a charge of +1, each with its own elements. That is because VASP's PAW files here are lighter."}, "values": {"host_band_gap_in_HSE06_eV": 2.11, "stable_charges": [1, 0], "further_charges_may_be_stable": true, "transition_levels": [{"charges": "+1/0", "rests_on": "a hydrogen-like model with r²SCAN's band mass", "above_valence_band_eV": 2.08, "below_conduction_band_eV": 0.03, "kind": "shallow donor"}], "formation_energy_with_fermi_level_at_valence_band_top_eV": {"+1": -1.5, "0": 0.58}, "formation_energy_with_fermi_level_in_mid_gap_eV": -0.44, "growth_for_these_energies": {"favours_the_defect": "most", "chemical_potentials_from_elements_at_0_K_eV": {"Br": -1.6, "S": -1.61}, "in_equilibrium_with": ["elemental Cd", "solid CdBr₂ from the Materials Project"]}}, "bader_charges": {"method": "Bader's partition of r²SCAN's density in our DFT code, on VASP's structures and spins, in units of e. They are usually much smaller than formal charges.", "by_the_cell's_charge": {"+1": {"guest": -0.58, "atom_that_it_replaces": -0.94, "nearest_neighbours": [{"element": "Cd", "count": 4, "mean_charge": 0.95, "in_the_perfect_crystal": 0.94}]}}}, "second_code": {"method": "Our DFT code repeated the stable states in r²SCAN as single points on VASP's structures and spins, with its own PAW files and its own energies of the elements. It then searched each for a lower electronic state, with the spin free and the atoms held. The structures, the band edges, any change in a larger supercell and any hydrogen-like estimate are taken from the first calculation, so those aren't checked.", "formation_energy_from_the_elements_in_mid_gap": {"VASP_eV": -0.43, "dft_eV": -0.43, "difference_as_percent": -0.2}, "search_by_charge": {"+1": "It found no state more than 0.05 eV lower."}}}, "HSE06": {"method": {"name": "HSE06 supercell at one k-point, with the atoms relaxed from where r²SCAN left them after a search in PBEsol, and corrected for its size, with r²SCAN's changes of energy in a larger supercell of 128 atoms", "program": "Our DFT code, after the semilocal runs in VASP 6.6.1, with our own scripts for the search, the relaxations and the size correction", "known_error": "As it's run here, 19 levels of single donors were 0.10 eV from measured ones on average, or 32% of their mean depth. It gave no value for 1 more, which may be the harder ones. The tests of the method as it's run here weren't blind: the calculation, and our rules for which values count, were refined after results on those cases had been seen, though nothing was fitted to them. With an earlier build of VASP, no larger supercell and the atoms held, a blind test missed our pass mark on 20 donors, whose depths were 0.13 eV from measured ones on average (59% of the mean depth)."}, "values": {"host_band_gap_eV": 2.11, "stable_charges": [1, 0], "further_charges_may_be_stable": true, "transition_levels": [{"charges": "+1/0", "rests_on": "a hydrogen-like model with r²SCAN's band mass", "above_valence_band_eV": 2.08, "below_conduction_band_eV": 0.03, "kind": "shallow donor"}]}}, "DD-RSH-CAM": {"method": {"name": "DD-RSH-CAM supercell at one k-point, with the atoms relaxed from where r²SCAN left them after a search in PBEsol, and corrected for its size, with r²SCAN's changes of energy in a larger supercell of 128 atoms", "program": "Our DFT code, after the semilocal runs in VASP 6.6.1, with our own scripts for the search, the relaxations and the size correction", "known_error": "As it's run here, 20 levels of single donors were 0.15 eV from measured ones on average, or 50% of their mean depth, and mostly too deep. The tests of the method as it's run here weren't blind: the calculation, and our rules for which values count, were refined after results on those cases had been seen, though nothing was fitted to them. With an earlier build of VASP, no larger supercell and the atoms held, a blind test missed our pass mark on 17 donors, whose depths were 0.19 eV from measured ones on average (79% of the mean depth)."}, "values": {"host_band_gap_eV": 2.68, "stable_charges": [1, 0], "further_charges_may_be_stable": true, "transition_levels": [{"charges": "+1/0", "rests_on": "a hydrogen-like model with r²SCAN's band mass", "above_valence_band_eV": 2.65, "below_conduction_band_eV": 0.03, "kind": "shallow donor"}]}}}, "agreement": "The functionals r²SCAN, HSE06 and DD-RSH-CAM agree that this defect can turn positive (a donor level), and that it is stable at a charge of +1 and 0. A level counts here however deep it is, and needn't dope the crystal. Further charges may be stable in each. The one level that can be compared is (+1/0): r²SCAN, HSE06 and DD-RSH-CAM make it shallow by the same hydrogen-like model, and differ by under 1% of the gap. These results aren't independent: the hybrids start from r²SCAN's structures and spins, or from each other's, and try no other charge, and r²SCAN takes HSE06's band edges.", "formation_energy_from_the_elements_in_mid_gap": {"about": "The guest comes from its element at 0 K, and any atom that it replaces returns to its own, so no compound limits their chemical potentials. The Fermi level is in the middle of HSE06's gap, and each method has its own lowest charge there. The elements have r²SCAN's structures and magnetic orders in each method, but for weak moments and moves worth under 0.05 eV, and any change that r²SCAN found in a larger supercell is added in each. Unless it's noted otherwise, the r²SCAN and rev-vdW-DF2 values are VASP's, shifted by our DFT code's difference from it on single points in r²SCAN. The HSE06 value comes from the same code and supercells as its levels, with no dispersion forces. The rev-vdW-DF2 value comes from single points in VASP on r²SCAN's structures and spins, at each charge within 0.5 eV of the lowest in r²SCAN. HSE06's and rev-vdW-DF2's formation energies haven't been checked against measurements.", "r²SCAN": {"program": "VASP, shifted towards our DFT code", "charge": 1, "energy_eV": -0.43}, "HSE06": {"program": "our DFT code", "charge": 1, "energy_eV": -0.48, "by_charge_with_fermi_level_at_valence_band_top_eV": {"+1": -1.53}}, "rev-vdW-DF2": {"program": "VASP, shifted towards our DFT code", "charge": 1, "energy_eV": -0.32}, "agreement": {"on_the_sign": "they agree", "spread_eV": 0.16, "spread_as_percent_of_the_mean_size": 39}}, "explaining_quantities": {"about": "These are for the first supercell, and the charges that came out stable, except those whose energy is only an estimate. Each functional relaxes from the last one's structure, and stops once it's predicted to gain under 8 meV more (16 in r²SCAN, after its first step), so distances may be a few hundredths of an Å off its own minimum, or still the last one's. One k-point can split bonds that should be equal, by as much as 6% for a soft centre in a narrow gap, and so a splitting of that size doesn't show a real distortion. A guest's move off its site may be false too. Orbitals are Kohn–Sham ones at the supercell's one k-point, which misses the band edges, and count from that functional's own valence-band top with no correction for the cell's charge, so they aren't transition levels. The nearest atoms needn't all be bonded.", "host_band_edges_on_r²SCAN's_structure_with_the_mean_potentials_aligned": {"r²SCAN": {"valence_band_top_eV": 0.0, "conduction_band_bottom_eV": 1.53}, "HSE06": {"valence_band_top_eV": -0.39, "conduction_band_bottom_eV": 1.72}}, "host_static_permittivity_in_r²SCAN_principal_values": [9.1, 9.1, 9.1], "r²SCAN": {"moments_and_shares": "within VASP's atomic spheres", "nearest_atoms_of_the_replaced_atom_Å": {"Cd": [2.54, 2.54, 2.55, 2.55]}, "by_charge": {"+1": {"no_atom_moved_in_this_functional": true, "nearest_atoms_Å": {"Cd": [2.82, 2.82, 2.86, 2.87]}, "guest_off_its_site_Å": 0.01, "largest_move_of_a_host_atom_Å": 0.32, "the_cell's_moment_μB": 0, "highest_filled_orbital": {"eV": -0.12, "percent_on_the_guest": 1}, "lowest_empty_orbital": {"eV": 2.36, "percent_on_the_guest": 2}}}}, "HSE06": {"moments_and_shares": "Hirshfeld's and Voronoi's, in our DFT code", "nearest_atoms_of_the_replaced_atom_Å": {"Cd": [2.54, 2.54, 2.55, 2.55]}, "by_charge": {"+1": {"no_atom_moved_in_this_functional": true, "nearest_atoms_Å": {"Cd": [2.82, 2.82, 2.86, 2.87]}, "guest_off_its_site_Å": 0.01, "largest_move_of_a_host_atom_Å": 0.32, "the_cell's_moment_μB": 0, "highest_filled_orbital": {"eV": -0.16, "percent_on_the_guest": 0}, "lowest_empty_orbital": {"eV": 2.97, "percent_on_the_guest": 2}}}}, "DD-RSH-CAM": {"moments_and_shares": "Hirshfeld's and Voronoi's, in our DFT code", "nearest_atoms_of_the_replaced_atom_Å": {"Cd": [2.54, 2.54, 2.55, 2.55]}, "by_charge": {"+1": {"nearest_atoms_Å": {"Cd": [2.81, 2.81, 2.84, 2.84]}, "guest_off_its_site_Å": 0.0, "largest_move_of_a_host_atom_Å": 0.29, "the_cell's_moment_μB": 0, "highest_filled_orbital": {"eV": -0.17, "percent_on_the_guest": 0}, "lowest_empty_orbital": {"eV": 3.57, "percent_on_the_guest": 2}}}}}, "structure": {"host": {"relaxed_in": "r²SCAN", "relaxed_by": "our DFT code", "cell": {"a": 5.878}, "sites": [["Cd", "4a", 0, 0, 0], ["S", "4c", 0.25, 0.25, 0.25]], "starting_structure": "a measured one from the Crystallography Open Database"}, "defect_in_r²SCAN": {"supercell_vectors_Å": [[-8.816, 0.0, 8.816], [0.0, 8.816, 8.816], [-8.816, 8.816, 0.0]], "the_16_nearest_atoms_from_the_guest_by_charge_Å": {"+1": [["Cd", -1.63, -1.62, -1.63], ["Cd", 1.63, -1.62, 1.63], ["Cd", 1.64, 1.66, -1.65], ["Cd", -1.65, 1.67, 1.65], ["S", 2.95, -2.94, -0.02], ["S", 0.02, -2.95, -2.95], ["S", -0.03, -2.95, 2.95], ["S", -2.95, -2.95, 0.02], ["S", 2.95, -0.02, -2.95], ["S", -2.95, -0.02, 2.95], ["S", 2.95, 0.03, 2.96], ["S", 2.95, 2.96, 0.03], ["S", -2.96, 0.03, -2.96], ["S", -2.96, 2.96, -0.03], ["S", 0.03, 2.96, 2.96], ["S", -0.03, 2.96, -2.96]]}}}, "notes": {"on all the methods": ["Charges from +1 to −1 were calculated, in a supercell of 54 atoms whose images lie 12.5 Å apart. There, at one mean-value k-point, away from Γ, VASP relaxed 22 defect structures with PBEsol, and then, with r²SCAN, the best at each charge that the defect held. A relaxation stops, often at its first step in the second functional, once it is predicted to gain under 4 meV more in the first or 8 meV in the second (16 after its first step), and that gain is counted. One that runs out of steps may have up to 50 meV left. The size correction (after Kumagai and Oba) uses a static permittivity of 9.1. Of the structures in PBEsol, 12 began from random distortions, at a charge of +1. Where PBEsol left other forms near the best there, the lowest few were relaxed in r²SCAN too. That stage found no clearly lower state that is counted.", "At a charge of −1 the extra electrons spread widely from each of the search's usual starting structures that settled in PBEsol, whose conduction band lies too low. So four distorted starting structures were relaxed again at a k-point where that band lies 0.78 eV higher. None gave a settled structure with those electrons localised in the gap. A DX centre isn't ruled out.", "Only the nearest neighbours are listed, so longer bonds may be left out.", "Every value leaves out spin–orbit coupling, which in r²SCAN narrows the host's gap by 0.02 eV (1%).", "The host was relaxed with its symmetry kept. On a coarser k-mesh that both codes took, VASP's gap with the supercell's PAW files differs from our DFT code's in HSE06 by −0.006 eV (−0.3%), and in DD-RSH-CAM by +0.008 eV (+0.3%).", "DD-RSH-CAM's share of exact exchange comes from the electronic permittivity in r²SCAN, and wasn't made self-consistent. Fitted to the screening in the random-phase approximation on r²SCAN's bands, its inverse range is 1.23 Å⁻¹.", "The search can still miss a lower structure. In 91 settled defects of a random sample, twelve further random starting structures at each charge that they held lowered the least energy at some Fermi level by over 0.1 eV in 11, in r²SCAN's first supercell. The median of those falls was 0.4 eV (17% of the gap), and the largest 1.9 eV. Counting unstable charges too, 27 of 424 states fell by over 0.1 eV. This record's values include no such further random structures.", "To scale any error here, 0.1 eV is 4.7% of this crystal's gap in HSE06. The tests and other runs of ours that the methods' notes cite mostly used earlier builds of the programs."], "on r²SCAN": ["Aligned by the mean electrostatic potential, HSE06's valence-band top lies 0.39 eV below r²SCAN's, and its conduction-band bottom 0.19 eV above r²SCAN's, whose gap is 1.53 eV with the supercell's settings. Unless it is said below, a deep level stays put while those edges move, so its depth changes by that edge's shift.", "With r²SCAN, VASP also relaxed the states that are stable or nearly so in a larger supercell, of 128 atoms whose images lie 16.6 Å apart, and corrected them likewise. That changed their energies by −0.01 eV at +1. The results include those changes, while the structures are the first cell's. Any other charge takes the change of the nearest one that was repeated. Counting from the valence-band top, the first cell alone gave (+1/0) shallow, about 0.027 eV from the conduction-band bottom by a hydrogen-like model.", "The level (+1/0) is shallow: no deeper state of its electron was found by a search that began in PBEsol, and a hydrogen-like model with a calculated band mass of 0.17 free-electron masses binds it by roughly 0.027 eV.", "At a charge of +1, it has 4 Cd at 2.82 to 2.87 Å, where S had 4 Cd at 2.55 Å.", "Br₂ is taken as no richer than at 1000 K and 1 bar, and all else is at 0 K. With the Fermi level less than 1.50 eV above the valence-band top its energy is below zero, so it would form until it had pushed the Fermi level back.", "The chemical potentials rest on energies at 0 K in r²SCAN, by our DFT code, of the elements, the host and any competing phases, each relaxed within its symmetry and searched for lower magnetic states in small cells. Those phases were picked from lists of known and predicted crystals by earlier calculations and learned potentials' estimates, so one may have been missed. Unmeasured cells that seem to be only the host with a little of the guest weren't counted."], "on HSE06": ["Our DFT code then relaxed the perfect cell and two of the defect's structures in HSE06, on the same lattice. The perfect cell's atoms hardly moved. The valence-band top is the perfect cell's highest level, moved by HSE06's step from its k-point to the true top, and the gap of 2.1 eV is HSE06's by our DFT code.", "At each structure's end our DFT code searched for a lower electronic state, with the net spin free. The atoms were held in that search, so it can miss a state that is lower only once they have moved. For the states that count it found none more than 0.03 eV lower.", "With r²SCAN, VASP also relaxed the states that are stable or nearly so in a larger supercell, of 128 atoms whose images lie 16.6 Å apart, and corrected them likewise. That changed their energies by −0.01 eV at +1. HSE06 wasn't run in that cell, and its energies at those charges are given the same changes. Any other charge takes the change of the nearest one that was repeated.", "As the Fermi level rises through the gap, the defect's charge goes from +1 to 0. (+1/0) is shallow: no deeper state of its electron was found, and a hydrogen-like model with a calculated band mass of 0.17 free-electron masses binds it by roughly 0.027 eV. No negative state was found to be stable in the gap.", "Counting from the valence-band top, the study from r²SCAN's energies, in the same gap, has (+1/0) shallow, about 0.027 eV from the conduction-band bottom by a hydrogen-like model.", "At a charge of +1, it has 4 Cd at 2.82 to 2.87 Å, where S had 4 Cd at 2.55 Å.", "In HSE06 some of the charge is in a band at a charge of 0, so that state is left out.", "The defect's own relaxation in HSE06 gained 0.00 eV at +1.", "These further numbers aren't settled. A state at a charge of 0 isn't counted, since some of the charge is in a band. If it is counted, then by HSE06's own states, at +1 and 0, (+1/0) lies 0.62 eV inside the conduction band. The energy of so spread an electron depends on the cell. At its one k-point, the perfect crystal's lowest empty level lies 0.92 eV above the conduction-band bottom, and the electron gains up to 0.10 eV by exchange with itself.", "A shallow level's depth isn't the hybrid's own, since the model takes the mass and permittivity that the study in r²SCAN used."], "on DD-RSH-CAM": ["Our DFT code then relaxed the perfect cell and two of the defect's structures in DD-RSH-CAM, on the same lattice. The perfect cell's atoms hardly moved. The valence-band top is the perfect cell's highest level, moved by DD-RSH-CAM's step from its k-point to the true top, and the gap of 2.7 eV is DD-RSH-CAM's by our DFT code. DD-RSH-CAM's share of exact exchange falls from 100% at short range to 18% at long range, which is the inverse of the crystal's electronic permittivity, and is half way between at 0.4 Å.", "At each structure's end our DFT code searched for a lower electronic state, with the net spin free. The atoms were held in that search, so it can miss a state that is lower only once they have moved. For the states that count it found none more than 0.03 eV lower.", "With r²SCAN, VASP also relaxed the states that are stable or nearly so in a larger supercell, of 128 atoms whose images lie 16.6 Å apart, and corrected them likewise. That changed their energies by −0.01 eV at +1. DD-RSH-CAM wasn't run in that cell, and its energies at those charges are given the same changes. Any other charge takes the change of the nearest one that was repeated.", "As the Fermi level rises through the gap, the defect's charge goes from +1 to 0. (+1/0) is shallow: no deeper state of its electron was found, and a hydrogen-like model with a calculated band mass of 0.17 free-electron masses binds it by roughly 0.027 eV. No negative state was found to be stable in the gap.", "Counting from the valence-band top, the study from r²SCAN's energies, in HSE06's gap of 2.1 eV, has (+1/0) shallow, about 0.027 eV from the conduction-band bottom by a hydrogen-like model.", "At a charge of +1, it has 4 Cd at 2.81 to 2.84 Å, where S had 4 Cd at 2.55 Å.", "In DD-RSH-CAM some of the charge is in a band at a charge of 0, so that state is left out.", "The defect's own relaxation in DD-RSH-CAM gained 0.00 eV at +1.", "These further numbers aren't settled. A state at a charge of 0 isn't counted, since some of the charge is in a band. If it is counted, then by DD-RSH-CAM's own states, at +1 and 0, (+1/0) lies 0.44 eV inside the conduction band. The energy of so spread an electron depends on the cell. At its one k-point, the perfect crystal's lowest empty level lies 0.96 eV above the conduction-band bottom, and the electron gains up to 0.29 eV by exchange with itself.", "A shallow level's depth isn't the hybrid's own, since the model takes the mass and permittivity that the study in r²SCAN used."]}, "run_times": ["HSE06 single point, with a search for lower states, in our DFT code (54 atoms): 143 s on 8 vCPUs (AMD EPYC).", "HSE06 relaxation, with a search for lower states, in our DFT code, 3 runs (54 atoms): 67 to 233 s each on 8 vCPUs (AMD EPYC).", "HSE06 band edges of the host in our DFT code (2 atoms): 5 s on 16 vCPUs (AMD EPYC).", "DD-RSH-CAM single point, with a search for lower states, in our DFT code (54 atoms): 201 s on 8 vCPUs (AMD EPYC).", "DD-RSH-CAM relaxation, with a search for lower states, in our DFT code, 3 runs (54 atoms): 152 to 346 s each on 8 vCPUs (AMD EPYC).", "DD-RSH-CAM band edges of the host in our DFT code (2 atoms): 7 s on 16 vCPUs (AMD EPYC).", "HSE06 single point of a reference in our DFT code, 2 runs (4 to 32 atoms): 9 to 44 s each on 8 vCPUs (AMD EPYC).", "r²SCAN single point, with a search for lower states, in our DFT code, 2 runs (54 atoms): 43 to 55 s each on 8 vCPUs (AMD EPYC).", "r²SCAN single point of a reference in our DFT code, 2 runs (4 to 32 atoms): 5 to 6 s each on 8 vCPUs (AMD EPYC, Intel Xeon)."]}